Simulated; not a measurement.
{"formula": "La2Rh2Sn", "space_group": "C2/c", "property": "orbital make-up of the electronic states", "method": {"name": "r²SCAN, with Löwdin's projections of the states", "program": "our DFT code", "known_error": "In our tests on 61 crystals, our DFT code and VASP agreed within 0.05 eV on a centre and 1 point on a share nine times in ten, but another choice of orbitals often changes a share by 10 to 60% of itself, and typically moves a centre by 0.1 eV, or by 0.3 for an early metal's d and 0.7 for a metal's p."}, "notes": ["Our DFT code projects the states on free atoms' orbitals, made orthogonal by Löwdin's method, and our own script averages over energy, so counts and shares are approximate.", "A shell's centre is the mean energy of the middle 80% of its filled states, over all its element's atoms, and its marks are the means around their 10% and 90% points. Its count includes its share of the bonds, so a formally empty shell has one too.", "Energies are from the Fermi level, and states are counted down to −12 eV, or −17 for La 5d, Sn 5s and Sn 5p. A shell may have gaps between its marks, so its centre is a mean and needn't be a level. Weight in a distant band can pull a mark far out, and the centre too.", "Densities of states are of both spins, and are converged to about 5%, except beside narrow peaks and in dips. Those at the Fermi level are averaged over about 0.1 eV, so beside a steep edge they take in its tail.", "The rest of the states lies in shells that aren't named, such as most elements' outer s, or in no orbital, as between the atoms. Most metals' empty p shells aren't projected on, so their neighbours' counts and shares take in part of that weight.", "The d shell of La is wide enough to take in part of the neighbours' states, so its weight in the filled states and at the Fermi level can be too high.", "The f shell of La is empty in the free atom, so its count is mixed in from other states, and its weight in the filled states and at the Fermi level depends much on the projection.", "These states are calculated without spin–orbit coupling, which would split Sn 5p."], "values": {"filled_shells": {"La 5d": {"electrons_per_atom": 2.1, "centre_eV": -2.32, "lower_mark_eV": -5.2, "upper_mark_eV": -0.4}, "La 4f": {"electrons_per_atom": 0.2, "centre_eV": -1.79, "lower_mark_eV": -3.3, "upper_mark_eV": -0.3}, "Rh 4d": {"electrons_per_atom": 8.4, "centre_eV": -2.32, "lower_mark_eV": -3.5, "upper_mark_eV": -1.1}, "Sn 5s": {"electrons_per_atom": 1.3, "centre_eV": -7.89, "lower_mark_eV": -8.2, "upper_mark_eV": -4.5}, "Sn 5p": {"electrons_per_atom": 2.7, "centre_eV": -2.72, "lower_mark_eV": -4.2, "upper_mark_eV": -0.6}}, "states_at_the_fermi_level_per_eV_per_atom": 0.68, "mean_states_per_eV_per_atom_in_ranges_from_the_fermi_level": {"−1.5 to 0 eV": 0.78, "−0.3 to 0 eV": 0.66, "0 to 0.3 eV": 0.71, "0 to 1.5 eV": 0.81}, "shares_at_the_fermi_level_percent": {"La 5d": 39, "Rh 4d": 30, "Sn 5p": 15, "La 4f": 5, "Sn 5s": 1, "the rest": 11}, "states_at_the_fermi_level_per_eV_per_atom_of_its_element": {"La 5d": 0.67, "La 4f": 0.078, "Rh 4d": 0.5, "Sn 5s": 0.036, "Sn 5p": 0.5}}, "structure": {"cell": {"a": 10.322, "b": 5.704, "c": 8.272, "beta": 105.18}, "sites": [["La", "8f", 0.1471, 0.1633, 0.1484], ["Rh", "8f", 0.1362, 0.366, 0.5014], ["Sn", "4e", 0, 0.6557, 0.25]], "relaxed_in": "r²SCAN", "starting_structure": "a calculated one from the Alexandria database"}, "ground_state": {"method": "r²SCAN", "program": "our DFT code", "energy_above_hull_meV_per_atom": 6, "magnetic_order": "none"}, "notes_on_the_results": {"notes": ["Within 1.5 eV of the Fermi level the density of states, per eV and atom and averaged over about 0.1 eV, is highest (1.47) at −1.35 eV. Within 1.5 eV of the Fermi level it is lowest (0.36) at −0.35 eV."]}, "run_times": {"this_property": ["Our DFT code, r²SCAN single point with density of states (10 atoms, 245 k-points, 1,521-point k-mesh for the density of states): 48 s on 16 vCPUs (AMD EPYC)."]}}